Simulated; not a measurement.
{"formula": "CoInCr4Se8", "space_group": "F-43m", "property": "electric field gradients and quadrupole couplings", "method": {"name": "r²SCAN", "program": "dft", "known_error": "In our tests on 74 crystals, none a known magnet or with a U, 83 quadrupole couplings lay typically 10% from the measured ones, but small ones can be far off, and in four salts with nearly degenerate d orbitals Fe's Mössbauer splittings were mostly 1.6 to 3 times too large."}, "notes": ["The gradients are for atoms at rest. Vzz is the tensor's principal value of largest size. A coupling is the size of eQVzz/h, for the isotope's tabulated quadrupole moment Q (Stone, IAEA, INDC(NDS)-0833, 2021). A site's number counts its element's sites in the structure's order.", "Spin–orbit coupling is left out, which can move the gradients at and beside In. In our tests it moved some heavy elements' by next to nothing, and Bi's in Bi₂Se₃ by over half.", "The gradients are those of the magnetic state, whose order, uneven filling of the orbitals or slight distortion can give a site a gradient or an asymmetry that the structure's symmetry forbids. Where it makes a site's atoms differ, the largest is given. An NQR line leaves out the hyperfine field of that order, which would split it.", "The remaining notes are on the crystal's structure and ground state.", "Without a U, r²SCAN can turn an insulating sulfide or selenide with moments into a metal, as r²SCAN did GaV₄S₈ in our tests, though most such metals had no gap in HSE06 either.", "r²SCAN can give a metal moments that are too large, or that the real one lacks, and can choose the wrong order."], "caution": "Some of these results are doubtful; see the notes after them.", "values": {"sites": {"Co": {"Vzz_1e21_V_per_m2": 0.0}, "In": {"Vzz_1e21_V_per_m2": 0.0}, "Cr": {"Vzz_1e21_V_per_m2": -0.81, "asymmetry": 0.0, "Vzz_axis": "along ⟨111⟩", "isotope": "53Cr", "quadrupole_coupling_size_MHz": 2.95, "highest_NQR_line_MHz": 1.47}, "Se1": {"Vzz_1e21_V_per_m2": 15.0, "asymmetry": 0.0}, "Se2": {"Vzz_1e21_V_per_m2": 3.91, "asymmetry": 0.0}}}, "structure": {"cell": {"a": 10.653}, "sites": [["Co", "4a", 0, 0, 0], ["In", "4c", 0.25, 0.25, 0.25], ["Cr", "16e", 0.6288, 0.6288, 0.6288], ["Se", "16e", 0.3894, 0.3894, 0.3894], ["Se", "16e", 0.8677, 0.8677, 0.8677]], "relaxed_in": "r²SCAN", "starting_structure": "a calculated one, made by putting other elements into a structure from the Materials Project or the Crystallography Open Database and relaxing it with the learned potential PET-OMat"}, "ground_state": {"method": "r²SCAN", "program": "dft", "energy_above_hull_meV_per_atom": 6, "magnetic_order": "ferrimagnetic"}, "notes_on_the_results": {"notes": ["Among the atoms of Cr, Vzz lies along 4 different directions.", "By Löwdin's projections, Cr's d orbitals hold 4.73 electrons, and dxy + dx²−y² − (dxz + dyz)/2 − dz² is −0.03, with z along the axis of Vzz. These counts move charge from anions to cations, so they compare only between sites with like neighbours, and to about 0.03 electron. A positive imbalance makes Vzz more positive, but uneven p orbitals, which aren't counted, often outweigh it.", "At Se1 and Se2, a coarser mesh of k-points may change the gradient by up to a quarter, or by 0.04 × 10²¹ V/m² where it is small.", "The remaining notes are on the crystal's structure and ground state.", "The ground state's Fermi level lies about 0.6 eV above a gap of about 0.3 eV, with 1 electron between them for every 14 atoms."]}, "run_times": {"this_property": ["r²SCAN single point with electric field gradients, 2 runs (14 atoms, spin-polarised): 36 s (7×7×7 k-mesh) and 52 s (9×9×9 k-mesh) on 16 vCPUs (AMD EPYC).", "r²SCAN single point (14 atoms, 432 k-points, spin-polarised): 47 s on 16 vCPUs (AMD EPYC).", "Together these used 36 vCPU-minutes."]}}